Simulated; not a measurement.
{"formula": "Zn2SnSiAs4", "space_group": "I-4", "property": "point defect", "of": {"defect": "Zn vacancy", "site": ["Zn", "2a", 0, 0, 0]}, "method": {"name": "HSE06 supercell at one k-point, with the atoms held where r²SCAN left them after a search in PBEsol, and corrected for its size", "program": "VASP 6.6.1, with our DFT code for the band gap and the permittivities, and pydefect 0.10.1 for the correction", "known_error": "This sort of defect wasn't checked systematically, but donors' levels deeper than 0.1 eV were 0.3 eV from measured ones on average, and anion vacancies' 0.5 eV."}, "caution": "Some of these results are doubtful; see the notes after them.", "structure": {"cell": {"a": 5.733, "c": 11.356}, "sites": [["Zn", "2a", 0, 0, 0], ["Zn", "2c", 0, 0.5, 0.25], ["Sn", "2b", 0, 0, 0.5], ["Si", "2d", 0, 0.5, 0.75], ["As", "8g", 0.2297, 0.2454, 0.8672]], "relaxed_in": "r²SCAN", "starting_structure": "a calculated one from the Open Quantum Materials Database"}, "values": {"host_band_gap_eV": 1.36, "stable_charges": [2, -2], "further_charges_may_be_stable": true, "transition_levels": [{"charges": "+2/-2", "above_valence_band_eV": 0.26, "below_conduction_band_eV": 1.1}]}, "ground_state": {"method": "r²SCAN", "program": "our DFT code", "energy_above_hull_meV_per_atom": 7, "magnetic_order": "none"}, "notes_on_the_results": {"notes": ["Charges from +2 to −2 were calculated, in a supercell of 48 atoms whose images lie 10.7 Å apart. There, at one mean-value k-point, away from Γ, VASP relaxed 17 defect structures with PBEsol, and then, with r²SCAN, the best at each charge that the defect held. A relaxation stops, often at its first step in the second functional, once it is predicted to gain under 4 meV more in the first or 8 meV in the second, and that gain is counted. One that runs out of steps may have up to 50 meV left. The size correction (after Kumagai and Oba) uses a static permittivity of 14.0 to 14.2 by axis. Of two sites it is on the one that is lowest at a charge of −2, by 0.00 eV in PBEsol. Its other charges were started only there, and on another site its levels may differ.", "VASP then ran HSE06 on four of the defect's structures and on the perfect cell, with the atoms held. Those are the states that were stable in r²SCAN or might become so, and the hybrid hasn't tested any other charge. The valence-band top is the perfect cell's highest level, moved by r²SCAN's step from its k-point to the true top, and the gap of 1.4 eV is HSE06's by our DFT code. These values leave out spin–orbit coupling, which narrows the ground state's gap by 0.10 eV.", "As the Fermi level rises through the gap, the defect's charge goes from +2 to −2. (+2/−2) lies 0.26 eV above the valence-band top and 1.10 eV below the conduction-band bottom. It takes more than one electron at once (negative U), and there the charge +1 lies 0.08 eV higher, 0 lies 0.40 eV higher by a hydrogen-like estimate and −1 lies 0.16 eV higher by a hydrogen-like estimate.", "Counting from the valence-band top, the study from r²SCAN's energies, in the same gap, has (+2/−2) at 0.19 eV. Not all of that study's levels are settled.", "At a charge of −2, its 4 nearest As (at first 2.45 Å away) move about 0.2 Å inwards. At a charge of +2, one As atom nearby moves 2.3 Å, into the empty site, and then has 3 As at 2.50 to 2.53 Å.", "At a charge of 0 or above, the vacancy's holes can bond the anions around it in many ways. So further starting structures brought those anions together, or moved one towards the empty site. The most promising new structures, if any, were also relaxed in r²SCAN, and count where it finds them clearly lower. A still lower one isn't ruled out. That near the valence-band top, and at so high a charge, (+2/−2) may not lie in the gap at all, given the error of the correction for the cell's size.", "At a charge of +2 it has in effect become As on Zn's site beside a vacancy of As. No barrier to that change was calculated, so a plain vacancy may persist, with other levels. Only the nearest neighbours are listed, so longer bonds may be left out.", "The remaining notes are on the crystal's structure and ground state.", "At its size, the gap in r²SCAN is typically 20 to 40% too narrow, by our tests, and can be under half the real one."]}, "run_times": {"this_property": ["Our DFT code, r²SCAN single point (8 atoms, 4×4×4 k-mesh): 9 s on 4 vCPUs (AMD EPYC).", "Our DFT code, HSE06 single point with band energies (8 atoms, 75 k-points, bands at 3 k-points): 60 s on 16 vCPUs (AMD EPYC).", "Our DFT code, r²SCAN single point with band energies (8 atoms, 5×5×5 k-mesh, bands at 4 k-points): 12 s on 4 vCPUs (AMD EPYC).", "Our DFT code, r²SCAN DFPT Γ-point phonons, permittivity and Born charges with their ground state (8 atoms, 128 k-points, further k-points of its own for the field's response): 63 s on 16 vCPUs (AMD EPYC).", "pydefect, finite-size charge corrections, 17 runs: 2 to 3 s each on 4 vCPUs (AMD EPYC), summing to 36 s.", "Its runs, timed or not, include those on the perfect crystal, and the semilocal search for the defect's structures."]}}